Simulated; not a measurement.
{"formula": "CaRh2P2", "space_group": "P-3m1", "property": "electric field gradients and quadrupole couplings", "method": {"name": "r²SCAN", "program": "dft", "known_error": "In our tests on 74 crystals, 83 quadrupole couplings of various elements lay typically 10% from the measured ones, and within 25% four times in five, though small ones can be far off."}, "notes": ["The gradients are for atoms at rest. Vzz is the tensor's principal value of largest size. A coupling is the size of eQVzz/h, for the isotope's tabulated quadrupole moment Q (Stone, IAEA, INDC(NDS)-0833, 2021)."], "caution": "Some of these results are doubtful; see the notes after them.", "values": {"sites": {"Ca": {"Vzz_1e21_V_per_m2": -0.28, "asymmetry": 0.0, "Vzz_axis": "along c", "isotope": "43Ca", "quadrupole_coupling_size_MHz": 0.28, "highest_NQR_line_MHz": 0.06}, "Rh": {"Vzz_1e21_V_per_m2": 1.59, "asymmetry": 0.0}, "P": {"Vzz_1e21_V_per_m2": -0.54, "asymmetry": 0.0}}}, "structure": {"cell": {"a": 3.898, "c": 6.681}, "sites": [["Ca", "1a", 0, 0, 0], ["Rh", "2d", "1/3", "2/3", 0.3659], ["P", "2d", "1/3", "2/3", 0.7159]], "relaxed_in": "r²SCAN", "starting_structure": "a calculated one from the Open Quantum Materials Database"}, "ground_state": {"method": "r²SCAN", "program": "dft", "energy_above_hull_meV_per_atom": 49, "magnetic_order": "none"}, "notes_on_the_results": {"notes": ["At Rh and P, a coarser mesh of k-points may change the gradient by up to a quarter, or by 0.04 × 10²¹ V/m² where it is small.", "The remaining notes are on the crystal's structure and ground state.", "The crystal lies 49 meV per atom above another structure of this formula, one built by analogy with a form of CaIr₂P₂, in space group P3_221."]}, "run_times": {"this_property": ["r²SCAN single point with electric field gradients (5 atoms, 5,184 k-points): 12 s on 16 vCPUs (Intel Xeon).", "r²SCAN single point with electric field gradients (5 atoms, 2,560 k-points): 22 s on 4 vCPUs (Intel Xeon).", "Together these used 4.7 vCPU-minutes."]}}